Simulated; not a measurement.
{"layers_of": "Me-amd", "formula": "C4H9N2", "series": "Only the coverage changes.", "abbreviations": {"Me-amd": "N,N'-dimethylacetamidinate, C4H9N2"}, "face": "Ni₂Al₃(10-11)", "about": "Part of a network of reactions for the thermal atomic layer deposition of Ni2Al3 on itself. The slab was cut from the crystal at rev-vdW-DF2's lattice (a = 4.023, c = 4.895 Å), and is 8.5 Å thick, with its lowest 56% of atoms held and Al outermost. In rev-vdW-DF2 it had the lowest surface energy of 27 endings of 9 low-index faces that aren't polar, each in its smallest cell, at chemical potentials midway between those of the film's equilibria with its two neighbouring solids. In rev-vdW-DF2's tests of this slab with Cl, CO and an adatom, a finer k-mesh than the energies' moved an energy of adsorption by up to 0.01 eV (0.9%), a wider cell (where the site was the same) by 0.01 eV (0.9%), and more held layers by 0.04 eV (2.9%), where the percentages are of those energies' mean size.", "method": "Plane-wave PAW DFT in our DFT code. rev-vdW-DF2 made the structures and vibrations, from starts that learned potentials proposed, and r²SCAN+rVV10, optB88-vdW and RPBE are single points on those structures. optB88-vdW is close kin to rev-vdW-DF2, so their agreement shows little. RPBE has no dispersion, so it binds large fragments too weakly, to the slab and to each other. A star marks what is adsorbed. Energies are electronic, with no zero-point energy unless they say so. PET-MAD ran with D3 dispersion. The slab is Al96Ni48, with its lowest 80 atoms held, in a cell of 1.93 nm² by 27.5 Å, with a dipole correction. Its k-mesh is 2×2 shifted for structures and 3×3 for energies, which are extrapolated from a Gaussian smearing of 0.2 eV. Each energy had a search for lower electronic states. rev-vdW-DF2's also tested for a magnet, and the other methods have spin only where it found one. Each layer is the lowest that was found with every copy whole and touching the slab, and with no atom of the slab over about 1.8 Å from its site. It has to repeat with the cell, so an order that doesn't fit is missed. Copies may not come within bonding distance, of about 1.25 single bonds, except by metal, Si or B atoms, or as bare P. Nothing here tests a layer against breaking up, or against a compound of the film. The cell holds only a few copies, and some counts can't pack evenly in it. So where the binding jumps, and by how much, depends on the cell as well as on the ligand. ", "known_errors": ["Against 9 binding energies of H, O and small molecules on Ru, Rh and Ir, derived from measurements, the mean absolute error was 0.33 eV (29% of the mean size) in rev-vdW-DF2, 0.49 (43%) in r²SCAN+rVV10, 0.33 (29%) in optB88-vdW and 0.29 (25%) in RPBE. In rev-vdW-DF2, all of them were too strong. RPBE's error is mostly that of NH₃ and two alkanes, which it binds too weakly or not at all. In rev-vdW-DF2, 7 differences between them of over 0.2 eV (0.61 on average) were 25% off, and 100% had the right sign. So rev-vdW-DF2 missed our pass mark (0.2 eV and 25%, with differences under 50% off and 85% right in sign). Trends between faces are barely tested. No measured case had a halogen, a precursor or a large ligand, or was on Mo or a compound.", "Against the 7 densest layers seen in vacuum on Ru and Rh, the mean absolute error was 0.10 of a layer (17% of the mean size) in rev-vdW-DF2, 0.14 (23%) in r²SCAN+rVV10, 0.10 (17%) in optB88-vdW and 0.08 (14%) in RPBE. Ours end where one more molecule binds by under 30 kT, partly at assumed temperatures, and Cl's and Br's were 56% and 31% too dense in rev-vdW-DF2, though slow sticking may limit the measured ones. Against 2 measured falls of binding with coverage on Ru, the mean absolute error was 0.18 eV (41% of the mean size) in rev-vdW-DF2, 0.15 (34%) in r²SCAN+rVV10, 0.18 (40%) in optB88-vdW and 0.07 (16%) in RPBE. So rev-vdW-DF2 met our pass mark (20% in the layers, and 0.2 eV and 50% in the falls). No measured case was of a large ligand, or on Mo or a compound.", "For 42 random fragments and faces, a search twice as long from another seed differed by 0.010 eV a copy on average over 216 counts (4% of their mean change with coverage), and 0.24 at worst, where no atom of the slab had moved by over 0.8 Å. Where one had, it was 0.037 eV a copy on average over 69 counts (11% of their mean change with coverage), and 0.23 at worst.", "In 54 random cases with no spin in the narrower cells, VASP's r²SCAN+rVV10 gave the changes in a copy's mean energy with coverage within 0.011 eV of this program's on average (2.4% of their mean size), and 0.05 eV at worst."], "search": "At each count the learned potential PET-MAD began 64 to 112 relaxations, of ordered and random arrangements and of changes to the lowest. Another learned potential also ranked the lowest, with short anneals. DFT relaxed up to 5 of each count, and a lower one may exist.", "reaction": "4 CH4(g) + 2 NH3(g) → Me-amd* + 6.5 H2(g)", "how_to_read": "A further copy's energy is the mean for those added since the row before. Structures have z from the clean slab's highest atom, and leave out H. Distances between copies leave out H.", "clean_face_in_rev-vdW-DF2": {"sides_Å": [[14.46, 0.0], [-5.51, 13.37]], "repeats_of_its_smallest_cell": 8, "work_function_eV": 3.88, "highest_atoms_Å": "Ni 13.11 0.91 -1.29; Ni 7.00 2.58 -1.29; Ni 0.88 4.25 -1.29; Ni 9.23 5.92 -1.29; Ni 3.12 7.59 -1.29; Ni -2.99 9.26 -1.28; Ni 5.36 10.94 -1.29; Ni -0.75 12.61 -1.29; Ni 9.63 3.23 -1.21; Ni 3.52 4.90 -1.21; Ni -2.59 6.58 -1.21; Ni 5.76 8.25 -1.21; Ni -0.35 9.92 -1.21; Ni 8.00 11.59 -1.21; Ni 1.89 13.26 -1.21; Ni 1.28 1.56 -1.21; Al 11.39 2.06 0.00; Al 5.28 3.73 0.00; Al -0.84 5.39 0.00; Al 7.52 7.07 0.00; Al 1.41 8.75 0.00; Al 9.76 10.42 0.00; Al 3.64 12.09 0.00; Al 3.04 0.38 0.00; Al 11.02 4.72 -0.05; Al 4.92 6.39 -0.05; Al -1.19 8.06 -0.06; Al 7.16 9.73 -0.06; Al 1.04 11.41 -0.05; Al -5.07 13.08 -0.05; Al 8.79 1.38 -0.06; Al 2.68 3.05 -0.06; Al -0.49 2.75 0.00; Al 7.86 4.42 -0.01; Al 1.74 6.10 -0.01; Al 10.09 7.77 -0.01; Al 3.98 9.44 -0.01; Al -2.13 11.11 0.00; Al 6.22 12.78 -0.01; Al 5.61 1.08 -0.01"}, "layers": [{"copies": 1, "per_nm²": 0.5, "each_further_copy_eV": {"rev-vdW-DF2": 1.83, "r²SCAN+rVV10": 2.26, "optB88-vdW": 1.66, "RPBE": 3.57, "range": "1.91 eV, 82% of their mean size (0.60 eV without RPBE)", "signs": "agree"}, "in_rev-vdW-DF2": {"copies_by_their_bonds": {"N to 1 Al (×2)": 1}, "bonds_to_the_slab_Å": {"N–Al": "1.95"}, "mean_bader_charge_e": -0.97, "work_function_eV": 3.29, "largest_move_of_a_slab_atom_Å": 0.38, "structure_Å": "C 2.29 6.99 2.90; N 2.15 5.76 2.11; C 2.07 4.60 2.78; C 1.90 4.60 4.28; N 2.14 3.42 2.13; C 2.03 2.20 2.94"}}, {"copies": 2, "per_nm²": 1.0, "each_further_copy_eV": {"rev-vdW-DF2": 1.86, "r²SCAN+rVV10": 2.32, "optB88-vdW": 1.68, "RPBE": 3.62, "range": "1.94 eV, 82% of their mean size (0.64 eV without RPBE)", "signs": "agree"}, "mean_of_all_copies_eV": {"rev-vdW-DF2": 1.85, "r²SCAN+rVV10": 2.29, "optB88-vdW": 1.67, "RPBE": 3.6}, "in_rev-vdW-DF2": {"copies_by_their_bonds": {"N to 1 Al (×2)": 2}, "bonds_to_the_slab_Å": {"N–Al": "1.95 to 1.96"}, "to_the_nearest_other_copy_Å": "3.95", "mean_bader_charge_e": -0.98, "work_function_eV": 2.84, "largest_move_of_a_slab_atom_Å": 0.41, "structure_Å": "C 7.61 10.81 2.93; N 6.56 10.17 2.13; C 5.47 9.74 2.78; C 5.39 9.91 4.28; N 4.45 9.18 2.11; C 3.40 8.51 2.90; C 10.35 3.87 2.92; N 10.56 5.09 2.13; C 10.71 6.25 2.79; C 10.88 6.25 4.29; N 10.69 7.42 2.13; C 10.90 8.64 2.91"}}, {"copies": 3, "per_nm²": 1.6, "each_further_copy_eV": {"rev-vdW-DF2": 1.91, "r²SCAN+rVV10": 2.39, "optB88-vdW": 1.7, "RPBE": 3.72, "range": "2.02 eV, 83% of their mean size (0.69 eV without RPBE)", "signs": "agree"}, "mean_of_all_copies_eV": {"rev-vdW-DF2": 1.87, "r²SCAN+rVV10": 2.32, "optB88-vdW": 1.68, "RPBE": 3.64}, "in_rev-vdW-DF2": {"copies_by_their_bonds": {"N to 1 Al (×2)": 3}, "bonds_to_the_slab_Å": {"N–Al": "1.96"}, "to_the_nearest_other_copy_Å": "3.99 to 4.05", "mean_bader_charge_e": -1.0, "work_function_eV": 2.5, "largest_move_of_a_slab_atom_Å": 0.41, "structure_Å": "C -1.38 12.00 2.88; N -1.66 10.78 2.11; C -1.81 9.63 2.78; C -1.98 9.64 4.28; N -1.83 8.46 2.13; C -2.10 7.25 2.92; C 8.02 0.53 2.91; N 8.28 1.74 2.12; C 8.42 2.90 2.79; C 8.56 2.90 4.29; N 8.44 4.07 2.13; C 8.68 5.28 2.91; C 5.37 7.50 2.93; N 4.34 6.81 2.14; C 3.28 6.31 2.79; C 3.24 6.42 4.30; N 2.27 5.74 2.13; C 1.27 5.00 2.90"}}, {"copies": 4, "per_nm²": 2.1, "each_further_copy_eV": {"rev-vdW-DF2": 1.93, "r²SCAN+rVV10": 2.43, "optB88-vdW": 1.71, "RPBE": 3.79, "range": "2.08 eV, 84% of their mean size (0.72 eV without RPBE)", "signs": "agree"}, "mean_of_all_copies_eV": {"rev-vdW-DF2": 1.88, "r²SCAN+rVV10": 2.35, "optB88-vdW": 1.68, "RPBE": 3.68}, "in_rev-vdW-DF2": {"copies_by_their_bonds": {"N to 1 Al (×2)": 4}, "bonds_to_the_slab_Å": {"N–Al": "1.96"}, "to_the_nearest_other_copy_Å": "4.10", "mean_bader_charge_e": -1.01, "work_function_eV": 2.22, "largest_move_of_a_slab_atom_Å": 0.4, "structure_Å": "C 9.81 14.20 2.92; N 8.81 13.49 2.13; C 7.77 12.95 2.79; C 7.76 13.01 4.30; N 6.76 12.38 2.12; C 5.78 11.60 2.87; C -1.20 11.96 2.87; N -1.56 10.76 2.12; C -1.70 9.61 2.79; C -1.75 9.60 4.30; N -1.80 8.44 2.13; C -2.08 7.25 2.92; C 7.91 0.56 2.92; N 8.19 1.76 2.13; C 8.29 2.92 2.79; C 8.23 2.91 4.30; N 8.43 4.07 2.12; C 8.79 5.28 2.87; C 5.34 7.52 2.92; N 4.33 6.80 2.13; C 3.30 6.27 2.79; C 3.29 6.32 4.30; N 2.28 5.70 2.12; C 1.30 4.91 2.88"}}, {"copies": 5, "per_nm²": 2.6, "each_further_copy_eV": {"rev-vdW-DF2": 2.37, "r²SCAN+rVV10": 2.82, "optB88-vdW": 2.05, "RPBE": 5.1, "range": "3.05 eV, 99% of their mean size (0.77 eV without RPBE)", "signs": "agree"}, "mean_of_all_copies_eV": {"rev-vdW-DF2": 1.98, "r²SCAN+rVV10": 2.44, "optB88-vdW": 1.76, "RPBE": 3.96}, "in_rev-vdW-DF2": {"copies_by_their_bonds": {"N to 1 Al (×2)": 5}, "bonds_to_the_slab_Å": {"N–Al": "1.97 to 1.98"}, "to_the_nearest_other_copy_Å": "3.16 to 3.79", "mean_bader_charge_e": -1.01, "work_function_eV": 2.05, "largest_move_of_a_slab_atom_Å": 0.37, "structure_Å": "C 7.65 5.26 2.90; N 7.97 4.09 2.08; C 8.31 2.97 2.73; C 8.44 3.01 4.25; N 8.53 1.80 2.10; C 8.75 0.62 2.94; C -0.75 1.33 2.82; N 0.09 2.28 2.09; C 1.08 2.88 2.76; C 1.10 2.79 4.27; N 2.05 3.53 2.10; C 2.87 4.49 2.84; C 7.52 10.94 2.90; N 6.56 10.16 2.12; C 5.53 9.61 2.78; C 5.53 9.66 4.29; N 4.52 9.04 2.11; C 3.58 8.20 2.85; C -0.28 15.20 2.91; N 0.08 14.03 2.12; C 0.02 12.84 2.73; C -0.55 12.75 4.13; N 0.42 11.72 2.12; C 0.46 10.49 2.90; C -3.84 8.68 2.92; N -3.78 7.45 2.13; C -3.38 6.33 2.74; C -2.80 6.41 4.14; N -3.45 5.14 2.14; C -3.04 3.97 2.92"}}, {"copies": 6, "per_nm²": 3.1, "each_further_copy_eV": {"rev-vdW-DF2": 2.57, "r²SCAN+rVV10": 3.06, "optB88-vdW": 2.23, "RPBE": 5.33, "range": "3.10 eV, 94% of their mean size (0.83 eV without RPBE)", "signs": "agree"}, "mean_of_all_copies_eV": {"rev-vdW-DF2": 2.08, "r²SCAN+rVV10": 2.55, "optB88-vdW": 1.84, "RPBE": 4.19}, "in_rev-vdW-DF2": {"copies_by_their_bonds": {"N to 1 Al (×2)": 6}, "bonds_to_the_slab_Å": {"N–Al": "1.98 to 1.99"}, "to_the_nearest_other_copy_Å": "3.24 to 3.45", "mean_bader_charge_e": -1.01, "work_function_eV": 1.89, "largest_move_of_a_slab_atom_Å": 0.35, "structure_Å": "C -0.41 15.11 2.95; N 0.18 14.03 2.16; C 0.61 12.94 2.81; C 0.74 12.99 4.33; N 0.93 11.81 2.17; C 1.49 10.71 2.94; C 7.29 5.10 2.90; N 7.85 4.02 2.09; C 8.34 2.95 2.73; C 8.47 3.01 4.25; N 8.70 1.83 2.10; C 9.23 0.73 2.92; C 9.58 8.42 2.95; N 10.16 7.34 2.16; C 10.59 6.25 2.81; C 10.73 6.30 4.33; N 10.91 5.13 2.17; C 11.48 4.03 2.94; C 7.37 11.14 2.83; N 6.53 10.20 2.09; C 5.55 9.57 2.75; C 5.56 9.48 4.25; N 4.55 8.99 2.07; C 3.69 8.06 2.81; C -0.78 1.37 2.81; N 0.07 2.30 2.07; C 1.07 2.88 2.75; C 1.08 2.79 4.25; N 2.05 3.52 2.09; C 2.90 4.45 2.83; C -2.69 11.79 2.90; N -2.13 10.71 2.09; C -1.65 9.64 2.73; C -1.51 9.69 4.25; N -1.28 8.51 2.10; C -0.76 7.42 2.92"}}, {"copies": 7, "per_nm²": 3.6, "each_further_copy_eV": {"rev-vdW-DF2": 4.39, "r²SCAN+rVV10": 4.72, "optB88-vdW": 4.16, "RPBE": 8.01, "range": "3.85 eV, 72% of their mean size (0.56 eV without RPBE)", "signs": "agree"}, "mean_of_all_copies_eV": {"rev-vdW-DF2": 2.41, "r²SCAN+rVV10": 2.86, "optB88-vdW": 2.17, "RPBE": 4.74}, "in_rev-vdW-DF2": {"copies_by_their_bonds": {"N to 1 Al (×2)": 7}, "bonds_to_the_slab_Å": {"N–Al": "1.98 to 2.01"}, "to_the_nearest_other_copy_Å": "2.91 to 3.02", "mean_bader_charge_e": -1.01, "work_function_eV": 1.76, "largest_move_of_a_slab_atom_Å": 0.45, "structure_Å": "C 0.48 15.15 3.05; N 0.50 13.99 2.19; C 0.61 12.82 2.82; C 0.65 12.81 4.34; N 0.66 11.65 2.16; C 0.44 10.46 2.96; C 7.50 4.72 2.95; N 8.22 3.77 2.12; C 8.77 2.70 2.72; C 9.14 2.75 4.20; N 9.01 1.57 2.05; C 9.47 0.42 2.81; C 8.97 8.10 2.89; N 9.82 7.19 2.12; C 10.39 6.19 2.79; C 10.27 6.17 4.31; N 11.05 5.22 2.15; C 11.92 4.35 2.93; C 5.52 7.15 3.01; N 4.39 6.70 2.20; C 3.24 6.46 2.84; C 3.13 6.65 4.34; N 2.15 6.05 2.18; C 1.01 5.65 3.01; C 7.85 11.02 2.69; N 6.75 10.39 1.97; C 5.57 10.35 2.60; C 5.46 10.96 3.99; N 4.50 9.80 2.03; C 3.31 9.71 2.85; C -1.06 1.41 2.72; N -0.06 2.19 2.02; C 1.06 2.47 2.71; C 1.11 2.12 4.18; N 2.12 3.02 2.11; C 3.26 3.32 2.96; C -2.81 12.23 2.71; N -2.48 11.01 1.97; C -2.39 9.87 2.67; C -2.79 9.90 4.14; N -1.94 8.74 2.11; C -1.47 7.71 3.02"}}, {"copies": 8, "per_nm²": 4.1, "each_further_copy_eV": {"rev-vdW-DF2": 6.79, "r²SCAN+rVV10": 7.09, "optB88-vdW": 6.66, "RPBE": 11.04, "range": "4.38 eV, 55% of their mean size (0.43 eV without RPBE)", "signs": "agree"}, "mean_of_all_copies_eV": {"rev-vdW-DF2": 2.96, "r²SCAN+rVV10": 3.39, "optB88-vdW": 2.73, "RPBE": 5.52}, "in_rev-vdW-DF2": {"copies_by_their_bonds": {"N to 1 Al (×2)": 8}, "bonds_to_the_slab_Å": {"N–Al": "1.98 to 2.04"}, "to_the_nearest_other_copy_Å": "2.80 to 2.84", "mean_bader_charge_e": -1.01, "work_function_eV": 1.69, "largest_move_of_a_slab_atom_Å": 0.32, "structure_Å": "C -0.67 15.09 2.72; N -0.13 13.95 2.02; C -0.07 12.81 2.72; C -0.43 12.87 4.20; N 0.34 11.67 2.15; C 0.36 10.51 3.02; C 6.76 4.57 2.87; N 7.50 3.60 2.10; C 7.82 2.48 2.75; C 7.74 2.43 4.28; N 8.28 1.41 2.12; C 8.28 0.20 2.92; C 9.28 8.43 2.67; N 9.81 7.27 1.99; C 9.85 6.14 2.69; C 9.44 6.19 4.16; N 10.28 5.00 2.13; C 10.33 3.85 3.02; C 5.79 7.22 2.89; N 4.63 6.88 2.08; C 3.45 6.92 2.69; C 3.39 7.24 4.18; N 2.33 6.62 2.04; C 1.11 6.67 2.81; C 7.72 10.74 3.00; N 6.64 10.29 2.14; C 5.43 10.23 2.71; C 5.25 10.53 4.20; N 4.37 9.84 2.02; C 3.09 9.90 2.69; C -1.40 3.25 2.68; N -0.13 3.19 2.01; C 0.94 3.56 2.71; C 0.75 3.88 4.20; N 2.15 3.61 2.14; C 3.24 4.04 3.01; C -2.89 11.51 2.80; N -2.39 10.39 2.04; C -2.26 9.25 2.70; C -2.60 9.20 4.19; N -1.79 8.15 2.10; C -1.74 6.95 2.91; C 5.56 13.33 2.78; N 6.79 13.30 2.02; C 7.89 13.62 2.69; C 7.79 13.94 4.18; N 9.09 13.59 2.10; C 10.22 14.00 2.91"}}], "denser_layers": "The search stopped once further copies bound over 3.5 eV more weakly than a lone one on PET-MAD. Beyond 7 in the cell further copies bind over 3.5 eV more weakly than a lone one in rev-vdW-DF2, so those rows are forced packings. A real layer may saturate well before that.", "whether_the_methods_agree_on_further_copies": {"margin_eV": 0.05, "on_each_member's_sign": {"agree": 8, "disagree": 0}, "on_each_pair's_order": {"agree": 22, "disagree": 0, "too_close_to_tell": 6}}, "run_times": ["a search for a fragment's layers with the learned potential PET-MAD (264 atoms): 8,507 s on 16 vCPUs (AMD EPYC).", "anneals by molecular dynamics, and relaxations with a learned potential, and not DFT, 8 runs (159 to 264 atoms): 112 to 155 s each on one shared H100.", "relaxations with a learned potential, and not DFT, 8 runs (159 to 264 atoms): 2 to 5 s each on one shared H100.", "rev-vdW-DF2 relaxation of a slab in our DFT code, 35 runs (144 to 264 atoms): 115 to 4,935 s each on 16 vCPUs (AMD EPYC, Intel Xeon).", "a run of our DFT code that needed more memory, 3 runs (159 to 189 atoms): 326 to 779 s each on 16 vCPUs (AMD EPYC, Intel Xeon).", "rev-vdW-DF2 single point on a slab in our DFT code, with a search for lower electronic states, 8 runs (159 to 264 atoms): 308 to 2,766 s each on 32 vCPUs (AMD EPYC, Intel Xeon).", "r²SCAN+rVV10 single point on a slab in our DFT code, with a search for lower electronic states, 4 runs (144 to 189 atoms): 334 to 1,128 s each on 16 vCPUs (AMD EPYC, Intel Xeon).", "optB88-vdW single point on a slab in our DFT code, with a search for lower electronic states, 4 runs (144 to 189 atoms): 102 to 342 s each on 16 vCPUs (AMD EPYC, Intel Xeon).", "RPBE single point on a slab in our DFT code, with a search for lower electronic states, 4 runs (144 to 189 atoms): 76 to 274 s each on 16 vCPUs (AMD EPYC, Intel Xeon).", "rev-vdW-DF2 single point on a slab in our DFT code, with a search for lower electronic states, 2 runs (144 atoms): 99 to 707 s each on 16 vCPUs (AMD EPYC, Intel Xeon).", "r²SCAN+rVV10 single point on a slab in our DFT code, with a search for lower electronic states, 5 runs (204 to 264 atoms): 221 to 626 s each on 32 vCPUs (AMD EPYC, Intel Xeon).", "optB88-vdW single point on a slab in our DFT code, with a search for lower electronic states, 5 runs (204 to 264 atoms): 72 to 146 s each on 32 vCPUs (AMD EPYC, Intel Xeon).", "RPBE single point on a slab in our DFT code, with a search for lower electronic states, 5 runs (204 to 264 atoms): 56 to 203 s each on 32 vCPUs (AMD EPYC, Intel Xeon)."]}